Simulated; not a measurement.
{"formula": "Nb2W3Mo2", "space_group": "C2/m", "property": "plasma frequency and Fermi velocity", "method": {"name": "r²SCAN", "program": "The DFT code and BoltzTraP2 26.3.1", "known_error": "In our tests on 28 metals, its plasma frequencies missed the measured ones by 13% in the median and were mostly too high, most of all in the magnets Fe and FeSn, at 1.7 and 2.6 times the measured."}, "notes": ["BoltzTraP2 interpolated the bands from 4237 irreducible k-points. The sums over the Fermi surface are at 300 K, without spin–orbit coupling. The plasma frequency is Drude's, unscreened. All electrons are taken to have one mean free path λ, which isn't calculated. Correlations that make electrons heavier are left out."], "caution": "The crystal's structure or ground state is in some doubt; see the notes after the results.", "structure": {"cell": {"a": 10.133, "b": 3.192, "c": 7.144, "beta": 98.11}, "sites": [["Nb", "4i", 0.4299, 0, 0.2864], ["W", "2a", 0, 0, 0], ["W", "4i", 0.2877, 0, 0.8588], ["Mo", "4i", 0.1467, 0, 0.4276]], "relaxed_in": "r²SCAN", "starting_structure": "a calculated one from the Alexandria database"}, "values": {"plasma_frequency_eV": 6.75, "rms_fermi_velocity_1e5_m_per_s": 8.06, "resistivity_times_mean_free_path_1e-16_ohm_m2": 9.21, "lowest_plasma_frequency_eV": 6.36, "highest_plasma_frequency_eV": 7.1, "resistivity_times_mean_free_path_along_best_axis_1e-16_ohm_m2": 8.48, "resistivity_times_mean_free_path_along_worst_axis_1e-16_ohm_m2": 10.2}, "ground_state": {"method": "r²SCAN", "program": "dft", "energy_above_hull_meV_per_atom": 18, "magnetic_order": "none"}, "notes_on_the_results": {"notes": ["The plasma frequency is 7.10 eV along b, 6.76 at 13° from the normal to the ab plane and 6.36 at 13° from a, with a root mean square of 6.75. On their own k-mesh, these sums have 0.44 states per eV and atom at the Fermi level.", "The resistivity times λ is 8.48 × 10⁻¹⁶ Ω m² along b, 9.08 at 20° from the normal to the ab plane and 10.2 at 12° from [10−1], with a harmonic mean of 9.21.", "The remaining notes are on the crystal's structure and ground state.", "Another structure of this formula, one from Alexandria in space group R-3m, lies 16 meV per atom below the crystal."]}, "run_times": {"this_property": ["r²SCAN single point with band energies, 9 runs (7 atoms, 432 k-points): from 8 s (bands at 208 k-points) to 22 s (bands at 1,412 k-points) on 16 vCPUs, summing to 2.2 min.", "BoltzTraP2, band interpolation and Boltzmann transport, 3 runs (7 atoms, 7 bands): from 17 s (208 irreducible k-points) to 20 s (514 irreducible k-points) on 4 vCPUs (AMD EPYC), summing to 55 s.", "BoltzTraP2, band interpolation and Boltzmann transport (7 atoms, 7 bands, 4,237 irreducible k-points): 50 s on 32 vCPUs (AMD EPYC).", "Together these used 66 vCPU-minutes."]}}